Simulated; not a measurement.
{"formula": "RbLiBeH4", "space_group": "P2_1/m", "property": "electric field gradients and quadrupole couplings", "method": {"name": "r²SCAN", "program": "dft", "known_error": "In our tests on 74 crystals, 83 quadrupole couplings of various elements lay typically 10% from the measured ones, and within 25% four times in five, though small ones can be far off."}, "notes": ["The gradients are for atoms at rest. Vzz is the tensor's principal value of largest size. A coupling is the size of eQVzz/h, for the isotope's tabulated quadrupole moment Q (Stone, IAEA, INDC(NDS)-0833, 2021). A site's number counts its element's sites in the structure's order.", "Our tests had no ²H.", "The remaining notes are on the crystal's structure and ground state.", "The gap in r²SCAN is typically 20 to 30% too narrow, by our tests."], "caution": "Some of these results are doubtful; see the notes after them.", "values": {"sites": {"Rb": {"Vzz_1e21_V_per_m2": 2.93, "asymmetry": 0.46, "isotope": "87Rb", "quadrupole_coupling_size_MHz": 9.46, "highest_NQR_line_MHz": 4.9}, "Li": {"Vzz_1e21_V_per_m2": -0.093, "asymmetry": 0.6, "Vzz_axis": "at 15° to the line to its nearest atom, an H", "isotope": "7Li", "quadrupole_coupling_size_MHz": 0.09, "highest_NQR_line_MHz": 0.047}, "Be": {"Vzz_1e21_V_per_m2": -0.193, "asymmetry": 0.94, "isotope": "9Be", "quadrupole_coupling_size_MHz": 0.247, "highest_NQR_line_MHz": 0.141}, "H1": {"Vzz_1e21_V_per_m2": 1.02, "asymmetry": 0.29, "isotope": "2H", "quadrupole_coupling_size_MHz": 0.07, "highest_NQR_line_MHz": 0.058}, "H2": {"Vzz_1e21_V_per_m2": 0.86, "asymmetry": 0.11, "isotope": "2H", "quadrupole_coupling_size_MHz": 0.059, "highest_NQR_line_MHz": 0.046}, "H3": {"Vzz_1e21_V_per_m2": 0.74, "asymmetry": 0.07, "isotope": "2H", "quadrupole_coupling_size_MHz": 0.051, "highest_NQR_line_MHz": 0.039}}}, "structure": {"cell": {"a": 4.618, "b": 5.383, "c": 7.218, "beta": 104.93}, "sites": [["Rb", "2e", 0.236, 0.25, 0.1271], ["Li", "2e", 0.8384, 0.25, 0.5136], ["Be", "2e", 0.3589, 0.25, 0.6916], ["H", "2e", 0.4465, 0.25, 0.518], ["H", "2e", 0.6041, 0.25, 0.8594], ["H", "4f", 0.1656, 0.0331, 0.6894]], "relaxed_in": "r²SCAN", "starting_structure": "a calculated one from the Alexandria database"}, "ground_state": {"method": "r²SCAN", "program": "dft", "energy_above_hull_meV_per_atom": 14, "magnetic_order": "none"}, "notes_on_the_results": {"notes": ["Where the asymmetry is near 1, Vzz's sign and axis say little."]}, "run_times": {"this_property": ["r²SCAN single point with electric field gradients (14 atoms, 224 k-points): 12 s on 4 vCPUs (Intel Xeon)."]}}